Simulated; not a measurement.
{"formula": "La4MgZn5", "space_group": "P4/mmm", "property": "optical response and colour of a metal", "method": {"name": "r²SCAN", "program": "dft", "known_error": "In our tests on 21 metals, its reflectance near 633 nm missed the measured one by 4 percentage points in the median, but by 19 to 28 in copper, TiN and AuAl₂, and in an earlier test by 38 in VN."}, "notes": ["The spectrum is that of independent particles, without local fields or spin–orbit coupling. The free electrons' damping isn't calculated, but taken as 0.1 eV. The transitions between bands are smeared by 0.1 eV, and their lifetimes, which would smooth peaks and dips, are left out.", "A reflectance is a flat surface's at normal incidence, and the colour is that of its mirror reflection in daylight. They and ε are means over polarisations. The film is free-standing and has that mean ε, and the sunlight is AM1.5G. The sphere is far smaller than the wavelength, and a value for a range is a mean over photon energy.", "These are the figures of the magnetic order that is given, and can change much with that order. The plasma energy and colour can be far off if the moments are false. r²SCAN misplaces the f levels of La, so the transitions from or to them are unreliable.", "The lowest plasmon is taken as the first energy at which ε₁ rises through zero with an ε₂ under 2, or under 5 if that zero is sharp. The strongest peak of energy loss can lie far higher. Over 8 eV ε₁ often grazes zero, so the plasmon can be many eV wide, and another zero could have counted. Its energy hasn't been tested against measurement."], "caution": "The crystal's structure or ground state is in some doubt; see the notes after the results.", "values": {"unscreened_plasma_energy_of_free_electrons_eV": 3.61, "least_unscreened_plasma_energy_over_polarisations_eV": 2.85, "polarisation_of_plasmon_and_onset": "across c", "lowest_plasmon_eV": 11.76, "interband_onset_eV": null, "reflectance_percent": {"450 nm": 65, "550 nm": 68, "633 nm": 68, "650 nm": 68}, "permittivity_at_633_nm": {"ε1": -13, "ε2": 21}, "interband_ε2": {"0.5 eV": 92, "0.75 eV": 53, "1 eV": 45, "1.25 eV": 35, "1.5 eV": 32, "2 eV": 20, "3 eV": 7.3, "5 eV": 6.0}, "plasmonic_quality_−ε1/ε2_at_633_nm": 0.59, "colour_CIELAB": {"L*": 86, "a*": -1, "b*": 2, "C*": 2}, "sunlight_absorbed_by_an_opaque_piece_percent": 32, "daylight_through_a_10_nm_film_percent": 23, "width_of_hyperbolic_range_eV": 0.0, "absorption_of_a_small_sphere_in_water_um2_per_um3": {"400 to 700 nm": 19, "700 to 1350 nm": 4.0}, "mean_interband_ε2_from_800_to_2500_nm": 47}, "structure": {"cell": {"a": 3.67, "c": 18.385}, "sites": [["La", "2g", 0, 0, 0.1888], ["La", "2g", 0, 0, 0.395], ["Mg", "1a", 0, 0, 0], ["Zn", "1d", 0.5, 0.5, 0.5], ["Zn", "2h", 0.5, 0.5, 0.078], ["Zn", "2h", 0.5, 0.5, 0.2924]], "relaxed_in": "r²SCAN", "starting_structure": "a calculated one from the Alexandria database"}, "ground_state": {"method": "r²SCAN", "program": "dft", "energy_above_hull_meV_per_atom": 71, "magnetic_order": "ferrimagnetic", "kind_of_order_is_decided_in_this_method": false}, "notes_on_the_results": {"notes": ["The free electrons' plasma energy is 3.61 eV (3.9 across c and 2.8 along c). The plasmon is given for light polarised across c, where the crystal conducts best. With the transitions between bands, the lowest plasmon lies at 11.76 eV, where that polarisation's ε₁ rises through zero and ε₂, with the free electrons' part, is 0.42.", "For light polarised across c, the ε₂ of the transitions between bands is already over 1 at 0.3 eV, the lowest energy that is looked at, so no onset is given. A clear window, in which it stays under 1 just above the plasmon, is looked for only where the plasmon lies under 5 eV.", "The absorption of a small sphere of it in water has no strong, clear peak between 0.5 and 5 eV, but rises to 88 μm² per μm³ by 5 eV. The sphere's plasmon needs ε₁ near −3.5 and a small ε₂.", "The remaining notes are on the crystal's structure and ground state.", "The magnetic order is undecided, since the lowest states are too close to rank with confidence. DFT often gives a metal weak moments that the real one lacks, so this one's may not be real."]}, "run_times": {"this_property": ["r²SCAN single point with independent-particle optics (10 atoms, 392 k-points, 177 bands, k·p interpolation between the k-points, spin-polarised): 97 s on 16 vCPUs (AMD EPYC)."]}}